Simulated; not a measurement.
{"formula": "Ti4GaSi", "space_group": "P4/mcc", "property": "plasma frequency and Fermi velocity", "method": {"name": "r²SCAN", "program": "The DFT code and BoltzTraP2 26.3.1", "known_error": "In our tests on 28 metals, its plasma frequencies missed the measured ones by 13% in the median and were mostly too high, most of all in the magnets Fe and FeSn, at 1.7 and 2.6 times the measured."}, "notes": ["BoltzTraP2 interpolated the bands from 684 irreducible k-points. The sums over the Fermi surface are at 300 K, without spin–orbit coupling. The plasma frequency is Drude's, unscreened. All electrons are taken to have one mean free path λ, which isn't calculated. Correlations that make electrons heavier are left out."], "values": {"plasma_frequency_eV": 2.97, "rms_fermi_velocity_1e5_m_per_s": 2.77, "resistivity_times_mean_free_path_1e-16_ohm_m2": 16.6, "lowest_plasma_frequency_eV": 2.63, "highest_plasma_frequency_eV": 3.55, "resistivity_times_mean_free_path_along_best_axis_1e-16_ohm_m2": 11.2, "resistivity_times_mean_free_path_along_worst_axis_1e-16_ohm_m2": 21.8}, "structure": {"cell": {"a": 6.207, "c": 4.962}, "sites": [["Ti", "8m", 0.1557, 0.3527, 0], ["Ga", "2a", 0, 0, 0.25], ["Si", "2c", 0.5, 0.5, 0.25]], "relaxed_in": "r²SCAN", "starting_structure": "a calculated one from the Alexandria database"}, "ground_state": {"method": "r²SCAN", "program": "dft", "energy_above_hull_meV_per_atom": 49, "magnetic_order": "none"}, "notes_on_the_results": {"notes": ["The plasma frequency is 2.63 eV in the ab plane and 3.55 along c, with a root mean square of 2.97. On their own k-mesh, these sums have 0.70 states per eV and atom at the Fermi level.", "The resistivity times λ is 21.8 × 10⁻¹⁶ Ω m² in the ab plane and 11.2 along c, with a harmonic mean of 16.6."]}, "run_times": {"this_property": ["r²SCAN single point with band energies (12 atoms, 250 k-points, bands at 54 k-points): 16 s on 4 vCPUs (AMD EPYC).", "r²SCAN single point with band energies, 6 runs (12 atoms, 250 k-points): from 11 s (bands at 120 k-points) to 21 s (bands at 684 k-points) on 16 vCPUs (AMD EPYC), summing to 95 s.", "BoltzTraP2, band interpolation and Boltzmann transport, 4 runs (12 atoms, 12 bands): from 4 s (54 irreducible k-points) to 19 s (684 irreducible k-points) on 4 vCPUs (AMD EPYC), summing to 37 s.", "Together these used 29 vCPU-minutes."]}}